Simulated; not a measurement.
{"material": "amorphous As₈Se₅₆Te₃₆", "family": "infrared chalcogenide glasses", "design": {"base": "Se", "second": "Te", "second_percent": 36, "third": "As", "third_percent": 8, "fourth": null, "fourth_percent": 0}, "nominal_atomic_percent": {"As": 8.0, "Se": 56.0, "Te": 36.0}, "method": "One cell of this glass, which learned potentials quenched from the melt and DFT then relaxed. One cell's values scatter about the glass's. The melts were cooled under a load, which was chosen to bring six trial glasses near their measured densities. So fast a quench leaves more disorder than a real glass has, and the composition may really crystallise or unmix. VASP then calculated the cells in r²SCAN+rVV10 at one k-point, without spin. A cell counts as relaxed if no force is over 0.15 eV/Å. A learned potential proposes how the ions follow a strain or a field, and directions in which it slides are pinned. That can leave one cell's modulus a fifth too high. The moduli are Voigt's averages, an upper bound. Neighbours are counted within 0.4 Å of the sum of their covalent radii but not across four-membered rings, and their means are over the atoms. The mean bond length averages each kind of bond's median. The formation energy is from the elements' crystals and molecules, whose runs had their own cutoff and k-meshes, with no correction. The electrons' responses are plain r²SCAN's. The spectrum is of independent electrons on a finer mesh, with the empty bands raised by HSE06's shift. Tauc's line is fitted where α is 100,000 to 400,000 per cm. The index is at 1550 nm, from that spectrum alone. The index leaves out the defects' absorption, below the Tauc gap or under 0.25 eV in r²SCAN. A nearly gapless cell's index can be a fifth from the others'.", "check_against_measurements": {"summary": "Against measurements on chalcogenide films and glasses, this method's mean error, and its root-mean-square error in a change, were: density 3% low and 4% (32 cases, and 1 with no value); Young's modulus 14% low and 20% (32 cases); index 7% high and 11% (18 cases); dielectric constant κ 4% high and 24% (8 cases, and 2 with no value); Tauc gap 22% low and 29% (27 cases). Over amorphous materials of all sorts, they were 1% high and 2% for 50 bond lengths, and 1% high and 13% for 53 coordination numbers. Between like materials the Tauc gap did no better than predicting no change. There were too few cases to judge dielectric constant κ. No formation energy or thermal conductivity was compared.", "properties": {"density": {"bar": "met", "least_change_taken_as_resolved": "10%"}, "Young's modulus": {"bar": "missed, with an error in a change of 20%, against a bar of 13% and 44% for predicting no change", "least_change_taken_as_resolved": "22%"}, "refractive index": {"bar": "missed, with an error in a change of 11%, against a bar of 3.5% and 22% for predicting no change", "least_change_taken_as_resolved": "13%"}, "mean bond length": {"bar": "missed, with an error in a change of 2.7% among films, against a bar of 2% and 22% for predicting no change", "least_change_taken_as_resolved": "4%"}, "mean coordination number": {"bar": "missed, with an error in a change of 13% (15% among films), against a bar of 10% and 69% for predicting no change", "least_change_taken_as_resolved": "17%"}}, "failed": {"Tauc gap, between like materials": "an error in a change of 29%, against a bar of 9% and 24% for predicting no change"}}, "atoms_in_the_cell": {"As": 8, "Se": 56, "Te": 36}, "density_g_per_cm3": 4.958, "youngs_modulus_gpa": 15.622, "mean_coordination": 2.14, "mean_bond_length_angstrom": 2.558, "formation_energy_ev_per_atom": 0.075, "bulk_modulus_gpa": 13.264, "shear_modulus_gpa": 5.992, "failures": [], "structure_from_the_learned_potential": {"cubic_cell_side_angstrom": 14.749, "positions_angstrom": {"As": [[13.379, 6.596, 4.242], [0.896, 11.571, 6.316], [3.407, 8.089, 0.913], [5.889, 12.758, 10.236], [8.528, 0.423, 10.982], [10.306, 5.053, 3.272], [3.248, 4.052, 5.757], [2.147, 11.844, 10.328]], "Se": [[1.053, 9.671, 4.868], [4.331, 8.2, 5.938], [7.057, 6.116, 9.596], [8.318, 14.14, 8.783], [8.137, 4.786, 12.897], [6.976, 13.65, 12.188], [9.967, 6.389, 7.932], [14.107, 2.217, 14.311], [4.192, 11.474, 11.504], [11.115, 8.942, 12.569], [14.477, 13.719, 13.035], [7.278, 9.134, 11.798], [1.983, 9.714, 9.118], [10.631, 11.542, 9.617], [1.887, 4.989, 9.193], [2.966, 13.221, 8.286], [13.748, 11.667, 12.107], [6.59, 7.743, 2.635], [6.062, 14.743, 5.648], [4.588, 10.023, 0.203], [14.353, 14.019, 1.993], [9.52, 1.887, 5.469], [3.69, 2.446, 4.083], [5.071, 3.741, 7.424], [0.925, 10.32, 12.482], [3.365, 14.081, 2.452], [1.669, 2.71, 8.712], [13.022, 10.211, 2.69], [0.378, 1.085, 5.447], [1.223, 9.038, 1.26], [6.195, 5.862, 7.469], [11.453, 1.528, 4.05], [1.474, 12.788, 2.839], [11.301, 5.449, 9.559], [11.936, 11.398, 1.018], [0.58, 5.722, 5.485], [13.612, 12.589, 5.514], [12.058, 4.71, 4.907], [3.37, 9.779, 4.504], [10.776, 1.949, 8.794], [11.162, 14.004, 3.391], [8.464, 5.342, 4.768], [7.195, 2.317, 10.465], [7.724, 9.37, 7.761], [10.689, 7.422, 2.91], [9.772, 8.376, 4.853], [14.338, 7.253, 11.363], [12.201, 10.809, 4.842], [2.851, 6.99, 13.545], [14.355, 5.822, 2.126], [13.44, 5.13, 11.88], [8.028, 11.775, 3.049], [14.694, 10.478, 8.235], [1.311, 0.022, 11.678], [13.185, 7.108, 0.483], [4.247, 4.127, 11.536]], "Te": [[1.3, 11.302, 0.144], [0.021, 6.295, 7.98], [7.268, 2.392, 14.218], [6.74, 8.449, 0.076], [4.372, 0.109, 9.629], [12.215, 1.972, 12.568], [10.874, 0.209, 14.241], [2.942, 2.977, 0.443], [8.117, 12.458, 0.537], [11.805, 0.034, 7.446], [8.717, 6.011, 0.317], [12.708, 3.636, 8.363], [7.068, 1.482, 7.83], [9.564, 2.071, 1.048], [9.812, 10.025, 0.41], [8.34, 11.447, 6.236], [0.937, 4.255, 13.754], [5.205, 5.76, 13.288], [5.676, 5.39, 2.249], [6.456, 0.124, 1.19], [4.218, 13.761, 14.701], [8.655, 13.983, 4.221], [11.381, 8.329, 6.887], [10.02, 11.262, 12.133], [14.525, 1.775, 10.257], [12.54, 8.783, 10.356], [5.691, 12.391, 6.677], [3.451, 5.925, 3.883], [7.596, 3.058, 4.108], [5.476, 7.669, 10.998], [5.195, 9.566, 8.057], [11.586, 5.699, 13.867], [12.583, 13.293, 9.581], [4.192, 1.911, 12.972], [14.739, 1.568, 3.012], [2.979, 0.522, 5.584]]}}, "structure_relaxed_by_dft": {"cubic_cell_side_angstrom": 14.767, "positions_angstrom": {"As": [[13.472, 6.73, 4.222], [0.954, 11.665, 6.253], [3.397, 8.06, 0.828], [5.753, 12.746, 10.269], [8.464, 0.192, 11.165], [10.432, 5.091, 3.317], [3.259, 4.203, 5.662], [1.979, 11.997, 10.262]], "Se": [[1.331, 9.892, 4.67], [4.447, 8.208, 6.035], [6.925, 6.035, 9.624], [8.31, 13.975, 8.914], [8.051, 4.756, 12.847], [6.892, 13.46, 12.285], [9.939, 6.658, 8.118], [14.229, 2.171, 14.363], [3.936, 11.741, 11.614], [11.088, 8.81, 12.379], [14.567, 13.771, 13.089], [7.024, 9.186, 11.755], [1.981, 9.819, 9.101], [10.75, 11.447, 9.563], [1.725, 4.971, 9.111], [2.857, 13.386, 8.351], [13.714, 11.733, 12.2], [6.652, 7.75, 2.512], [6.074, 0.088, 5.767], [4.559, 10.057, 0.261], [14.397, 14.062, 1.923], [9.355, 1.879, 5.426], [3.566, 2.464, 4.086], [5.069, 3.623, 7.428], [0.863, 10.332, 12.516], [3.424, 14.184, 2.438], [1.587, 2.663, 8.632], [13.05, 10.078, 2.703], [0.272, 0.993, 5.552], [1.234, 9.053, 1.277], [6.333, 5.622, 7.439], [11.381, 1.582, 4.158], [1.496, 12.906, 2.827], [11.322, 5.486, 9.577], [12.017, 11.263, 0.994], [0.769, 6.062, 5.423], [13.673, 12.625, 5.385], [12.226, 4.788, 4.933], [3.674, 9.866, 4.566], [10.528, 1.839, 8.887], [11.208, 14.042, 3.509], [8.576, 5.34, 4.804], [7.034, 2.075, 10.686], [7.81, 9.501, 7.944], [10.81, 7.487, 2.967], [9.843, 8.41, 4.907], [14.361, 7.329, 11.729], [12.264, 10.806, 4.825], [2.799, 7.129, 13.406], [14.469, 5.914, 2.142], [13.417, 5.172, 11.952], [8.156, 11.696, 3.084], [14.74, 10.344, 8.021], [1.276, 0.092, 11.639], [13.213, 7.141, 0.492], [4.147, 4.035, 11.506]], "Te": [[1.309, 11.308, 0.134], [14.569, 6.062, 7.841], [7.232, 2.348, 14.248], [6.671, 8.495, 14.683], [4.445, 0.227, 9.587], [12.301, 1.984, 12.648], [10.936, 0.166, 14.264], [2.934, 3.035, 0.496], [8.208, 12.363, 0.544], [11.666, 0.008, 7.497], [8.627, 5.981, 0.228], [12.443, 3.536, 8.317], [7.143, 1.39, 8.045], [9.584, 1.995, 1.051], [9.821, 9.996, 0.368], [8.355, 11.54, 6.261], [0.944, 4.283, 13.845], [5.093, 5.771, 13.125], [6.146, 5.301, 1.908], [6.524, 0.122, 1.248], [4.266, 13.826, 14.75], [8.679, 13.938, 4.208], [11.462, 8.383, 6.942], [10.066, 11.165, 12.073], [14.466, 1.785, 10.218], [12.744, 8.801, 10.378], [5.732, 12.511, 6.702], [3.953, 5.983, 3.92], [7.593, 3.2, 3.863], [5.277, 7.727, 10.831], [5.286, 9.609, 8.189], [11.726, 5.547, 14.031], [12.613, 13.278, 9.564], [4.153, 1.855, 13.068], [14.552, 1.555, 3.154], [2.91, 0.577, 5.646]]}}, "run_times": ["melt and quench on a learned NEP in LAMMPS, and an anneal on PET-MAD-S 1.6, 6 runs (100 atoms): 935 to 1,056 s each on 4 vCPUs (AMD EPYC).", "r²SCAN+rVV10 relaxation in VASP, 6 runs (100 atoms): 1,046 to 4,254 s each on 16 vCPUs (AMD EPYC).", "r²SCAN response to a field in VASP (100 atoms): 9,518 s on 16 vCPUs (AMD EPYC).", "r²SCAN+rVV10 force constants in VASP (100 atoms): 1,578 s on 16 vCPUs (AMD EPYC).", "r²SCAN+rVV10 elastic constants in VASP, 5 runs (100 atoms): 1,045 to 3,272 s each on 16 vCPUs (AMD EPYC).", "HSE06 levels in VASP, 4 runs (100 atoms): 283 to 1,897 s each on 16 vCPUs (AMD EPYC).", "r²SCAN optical spectrum in VASP, 4 runs (100 atoms): 604 to 1,209 s each on 16 vCPUs (AMD EPYC, Intel Xeon).", "r²SCAN response to a field in VASP, with no result, 3 runs: 113 to 198 s each on 16 vCPUs (AMD EPYC).", "r²SCAN+rVV10 elastic constants in VASP, with no result: 314 s on 16 vCPUs (AMD EPYC)."]}